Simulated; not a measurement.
{"formula": "Ca2In3Sn4", "space_group": "C2/m", "property": "orbital make-up of the electronic states", "method": {"name": "r²SCAN, with Löwdin's projections of the states", "program": "our DFT code", "known_error": "In our tests on 61 crystals, our DFT code and VASP agreed within 0.05 eV on a centre and 1 point on a share nine times in ten, but another choice of orbitals often changes a share by 10 to 60% of itself, and typically moves a centre by 0.1 eV, or by 0.3 for an early metal's d and 0.7 for a metal's p."}, "notes": ["Our DFT code projects the states on free atoms' orbitals, made orthogonal by Löwdin's method, and our own script averages over energy, so counts and shares are approximate.", "A shell's centre is the mean energy of the middle 80% of its filled states, over all its element's atoms, and its marks are the means around their 10% and 90% points. Its count includes its share of the bonds, so a formally empty shell has one too.", "Energies are from the Fermi level, and states are counted down to −17 eV. A shell may have gaps between its marks, so its centre is a mean and needn't be a level. Weight in a distant band can pull a mark far out, and the centre too.", "Densities of states are of both spins, and are converged to about 5%, except beside narrow peaks and in dips. Those at the Fermi level are averaged over about 0.1 eV, so beside a steep edge they take in its tail.", "The rest of the states lies in shells that aren't named, such as most elements' outer s, or in no orbital, as between the atoms. Most metals' empty p shells aren't projected on, so their neighbours' counts and shares take in part of that weight.", "The empty d shell of Ca is projected on for the shares, and not for the counts.", "The d shell of Ca is wide enough to take in part of the neighbours' states, so its weight at the Fermi level can be too high.", "These states are calculated without spin–orbit coupling, which would split In 5p and Sn 5p.", "The remaining notes are on the crystal's structure and ground state.", "r²SCAN puts grey tin, the reference for Sn, about 0.1 eV per atom too far below white tin, the metal (against the real difference in Mehl et al., arXiv:2010.07168). So a metal's formation energy can be about 0.1 eV too high for each Sn atom, as our fit to measured intermetallics also finds, with a wide scatter. That changes its energy above the hull only where elemental Sn is a competing phase."], "structure": {"cell": {"a": 11.138, "b": 4.348, "c": 10.446, "beta": 106.03}, "sites": [["Ca", "4i", 0.3471, 0, 0.7756], ["In", "2a", 0, 0, 0], ["In", "4i", 0.3465, 0, 0.4536], ["Sn", "4i", 0.0326, 0, 0.6867], ["Sn", "4i", 0.3249, 0, 0.109]], "relaxed_in": "r²SCAN", "starting_structure": "a calculated one from the Alexandria database"}, "values": {"filled_shells": {"In 5s": {"electrons_per_atom": 1.5, "centre_eV": -4.67, "lower_mark_eV": -8.0, "upper_mark_eV": -1.1}, "In 5p": {"electrons_per_atom": 1.9, "centre_eV": -3.2, "lower_mark_eV": -8.2, "upper_mark_eV": -0.6}, "Sn 5s": {"electrons_per_atom": 1.6, "centre_eV": -6.85, "lower_mark_eV": -9.6, "upper_mark_eV": -2.4}, "Sn 5p": {"electrons_per_atom": 2.8, "centre_eV": -2.64, "lower_mark_eV": -7.0, "upper_mark_eV": -0.6}}, "states_at_the_fermi_level_per_eV_per_atom": 0.37, "mean_states_per_eV_per_atom_in_ranges_from_the_fermi_level": {"−1.5 to 0 eV": 0.49, "−0.3 to 0 eV": 0.41, "0 to 0.3 eV": 0.37, "0 to 1.5 eV": 0.48}, "shares_at_the_fermi_level_percent": {"Sn 5p": 43, "In 5p": 20, "Ca 3d": 19, "In 5s": 8, "Sn 5s": 6, "the rest": 4}, "states_at_the_fermi_level_per_eV_per_atom_of_its_element": {"Ca 3d": 0.31, "In 5s": 0.092, "In 5p": 0.22, "Sn 5s": 0.052, "Sn 5p": 0.35}}, "ground_state": {"method": "r²SCAN", "program": "our DFT code", "energy_above_hull_meV_per_atom": 85, "magnetic_order": "none"}, "notes_on_the_results": {"notes": ["Within 1.5 eV of the Fermi level the density of states, per eV and atom and averaged over about 0.1 eV, is highest (0.61) at the upper end of that range. Within 1.5 eV of the Fermi level it is lowest (0.37) at the Fermi level."]}, "run_times": {"this_property": ["Our DFT code, r²SCAN single point with density of states, 2 runs (9 atoms, 324 k-points, 1,792-point k-mesh for the density of states): 43 to 46 s each on 16 vCPUs (AMD EPYC).", "Of these, the runs added for the analysis of the shells (methods run: r²SCAN) used 12 vCPU-minutes.", "Of these, the runs added for the analysis of the Fermi level (methods run: r²SCAN) used 11 vCPU-minutes.", "A calculation may also rest on runs that weren't added for it."]}}